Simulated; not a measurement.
{"formula": "TaCoRuPt", "space_group": "Pmmm", "property": "magnetic moments under pressure", "method": {"name": "r²SCAN, from cells of slightly less and more volume with the shape and atoms relaxed, at 0 K", "program": "dft", "known_error": "In our tests of r²SCAN on three strongly magnetic metals, the net moment's fall with pressure was within 12% of the measured one in two of them, but three times too small in YFe₂, and in 29 crystals whose d ln m/d ln V was 1 or more, another meta-GGA found no magnetic order in half, and typically differed by a factor of two in the rest."}, "notes": ["The values leave out spin–orbit coupling.", "The remaining notes are on the crystal's structure and ground state.", "r²SCAN puts the magnetic metals Cr, Fe and Co too low in energy beside many of their compounds, so one that has been made can seem unstable, most of all where that element is among its competing phases.", "r²SCAN can give a metal moments that are too large, or that the real one lacks, and can choose the wrong order."], "values": {"log_moment_slope_with_log_volume": 1.9, "hydrostatic_bulk_modulus_GPa": 253}, "structure": {"cell": {"a": 3.837, "b": 3.735, "c": 3.961}, "sites": [["Ta", "1a", 0, 0, 0], ["Co", "1d", 0.5, 0, 0.5], ["Ru", "1f", 0.5, 0.5, 0], ["Pt", "1g", 0, 0.5, 0.5]], "relaxed_in": "r²SCAN", "starting_structure": "a calculated one from the Alexandria database"}, "ground_state": {"method": "r²SCAN", "program": "dft", "energy_above_hull_meV_per_atom": 8, "magnetic_order": "antiferromagnetic"}, "notes_on_the_results": {"notes": ["With 2% less and more volume (steps of 0.02 in ln V), and the shape and atoms relaxed, in the same magnetic order, the pressure changes by +5.27 and −4.83 GPa, which is a bulk modulus of 253 GPa. Each 1% of volume changes a by 0.46%, b by 0.23% and c by 0.31%.", "The integral of the spin density's size, which is 0.46 μB per atom, changes by −4.01% when squeezed and by +3.58% when stretched, so d ln m/d ln V is 1.90."]}, "run_times": {"this_property": ["r²SCAN relaxation in a fixed cell, 6 runs (8 atoms, 800 k-points, spin-polarised, 1 step): 16 to 20 s each on 16 vCPUs (AMD EPYC), summing to 1.8 min."]}}